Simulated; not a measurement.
{"formula": "Pd3Au", "space_group": "I4/mmm", "property": "magnetic ground state among collinear orders", "method": {"name": "r²SCAN", "program": "dft", "known_error": "On metals with no moment on V to Ni or in an f shell in our tests, it told rightly whether a magnet has a net moment or is an antiferromagnet in 4 of 7, gave moments to 7 of 18 that have no magnetic order, and made weak magnets' moments several times too large. Its competing phases and elements may have used any of our builds. Put on one zero, their energies agreed within 0.13 meV per atom in nine of ten, but about one magnetic run in fifty ended in another state."}, "notes": ["The moments are spins alone, and a site's is that within a sphere whose radius is about 0.4 of its atom's shortest bond.", "A label such as Pd1 counts that element's sites, in the structure's order.", "The values with spin–orbit coupling rest on a further run, with no atom moved and the spins started along c. All the others leave it out."], "caution": "Some of these results are doubtful; see the notes after them.", "values": {"magnetic_order": "ferromagnetic", "kind_of_order_is_decided_in_this_method": true, "net_moment_μB_per_formula_unit": 0.82, "magnetisation_T": 0.15, "site_moments_μB": {"Pd1": 0.25, "Pd2": 0.29, "Au": 0.04}, "spin_polarisation_at_fermi_level_percent": -64, "with_spin_orbit": {"sizes_of_spin_moments_μB": {"Pd": 0.15}, "net_spin_moment_μB_per_formula_unit": 0.44}, "without_it_on_the_same_k_points": {"sizes_of_spin_moments_μB": {"Pd": 0.24}, "net_spin_moment_μB_per_formula_unit": 0.69}, "list_of_orders": [{"order": "parallel spins", "energy_meV_per_magnetic_atom": 0}, {"order": "no moments", "energy_meV_per_magnetic_atom": 2.5}]}, "structure": {"cell": {"a": 3.964, "c": 7.928}, "sites": [["Pd", "2a", 0, 0, 0], ["Pd", "4d", 0, 0.5, 0.25], ["Au", "2b", 0, 0, 0.5]], "relaxed_in": "r²SCAN", "starting_structure": "a calculated one from the Alexandria database"}, "ground_state": {"method": "r²SCAN", "program": "dft", "energy_above_hull_meV_per_atom": 0}, "notes_on_the_results": {"notes": ["By their coarse meshes of k-points, the list's energies can be several meV off.", "The polarisation is averaged over about 0.1 eV, and is negative since it favours the minority spin.", "DFT often gives a metal weak moments that the real one lacks, so this one's may not be real.", "This is the lowest state found from seven collinear starts. The list's distances and energies, per Pd, are from rougher runs with fewer k-points, on the structure relaxed from parallel spins. With the two compared states relaxed and with the full k-points, the best other state lies 4.2 meV per Pd higher."]}}